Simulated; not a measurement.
{"formula": "K2NaNpO4", "space_group": "P2/m", "property": "relaxed structure and formation energy", "method": {"name": "r²SCAN", "program": "dft", "known_error": "On compounds of Pa to Cm in our tests, with or without rVV10, it missed over 50 measured formation enthalpies by 0.07 to 0.08 eV per atom and 147 volumes by 2.2% on average."}, "notes": ["A learned potential took the relaxation's first steps, and DFT finished it. No distortion of lower symmetry was looked for, except any that an order of spins or orbitals brings, so the crystal may be unstable against one.", "The values with spin–orbit coupling rest on a further run, with no atom moved and the spins started along c. All the others leave it out. With Pa to Cm we haven't tested the coupling's effect on the formation energy against measurement, and it can differ much between functionals and between programs.", "The hull is built from a list of measured and predicted phases of these elements, in the same method. Most of those were relaxed by a learned potential and then loosely by DFT, which in a few left the potential's cell as it was.", "In our tests the cohesive energies of Th to Cm missed by up to 1 eV per atom.", "A label such as K1 counts that element's sites, in the structure's order.", "The formation energy is relative to bcc K, bcc Na, α-Np and O₂ molecules.", "Our list of phases has no other structure of this formula, so none was compared.", "A partly filled 5f shell has several states in r²SCAN, and a calculation can end in one that is up to 0.1 eV per atom above the lowest, with another gap and another ranking of the magnetic orders.", "The moments on neptunium are the spins alone, without the orbital moment, which opposes the spin and is usually as large or larger. The real moments on neptunium, and their order, may be quite different, or they may vanish.", "Neptunium has no stable isotope, so this crystal is radioactive.", "r²SCAN can choose the wrong magnetic order, or give one to a crystal that really has none."], "caution": "Some of these results are doubtful; see the notes after them.", "structure": {"cell": {"a": 5.905, "b": 3.532, "c": 6.417, "beta": 107.81}, "sites": [["K", "1a", 0, 0, 0], ["K", "1e", 0.5, 0.5, 0], ["Na", "1f", 0, 0.5, 0.5], ["Np", "1g", 0.5, 0, 0.5], ["O", "2m", 0.2864, 0, 0.686], ["O", "2n", 0.2886, 0.5, 0.3072]], "relaxed_in": "r²SCAN", "before_relaxation": {"source": "a calculated one from the Alexandria database", "space_group": "P2/m", "cell": {"a": 6.007, "b": 3.537, "c": 6.494, "beta": 108}, "sites": [["K", "1a", 0, 0, 0], ["K", "1e", 0.5, 0.5, 0], ["Na", "1f", 0, 0.5, 0.5], ["Np", "1g", 0.5, 0, 0.5], ["O", "2m", 0.2882, 0, 0.6858], ["O", "2n", 0.2933, 0.5, 0.3086]]}}, "values": {"formation_energy_eV_per_atom": -2.5, "energy_above_hull_meV_per_atom": 0, "cohesive_energy_eV_per_atom": 4.81, "band_gap_eV": 1.23, "gap_is_direct": false, "least_direct_gap_eV": 1.31, "density_g_per_cm3": 5.24, "volume_Å3_per_atom": 15.93, "magnetic_order": "ferromagnetic", "kind_of_order_is_decided_in_this_method": false, "net_moment_μB_per_formula_unit": 2.0, "formation_energy_with_spin_orbit_eV_per_atom": -2.517, "band_gap_with_spin_orbit_eV": 1.14, "dimensions_of_bonding": 3, "is_polar": false, "nearest_neighbours_Å": {"Np–O": 1.98, "Na–O": 2.39, "K–O": 2.64}, "neighbours": {"K1": "6 O (4 at 2.80 and 2 at 3.00 Å) [KO₆ octahedron, angles 78 to 102°]", "K2": "6 O (2 at 2.64 and 4 at 2.69 Å)", "Na": "6 O (2 at 2.39 and 4 at 2.48 Å) [NaO₆ octahedron, angles 76 to 104°]", "Np": "6 O (2 at 1.98 and 4 at 2.29 Å, the nearest two 180° apart) [NpO₆ octahedron, uneven bonds, angles 79 to 101°]", "O1": "1 Np at 1.98 Å, 2 Na at 2.48 Å and 3 K (2 at 2.69 and 1 at 3.00 Å)", "O2": "2 Np at 2.29 Å, 1 Na at 2.39 Å and 3 K (1 at 2.64 and 2 at 2.80 Å)"}, "shortest_distances_of_other_pairs_Å": {"K–K": 3.44, "Na–Np": 3.44, "Na–Na": 3.53, "Np–Np": 3.53, "K–Na": 3.64, "K–Np": 3.64}, "lowest_mixture_of_other_formulas": [{"formula": "K3NpO4", "space_group": "P2/c", "share_of_atoms": 0.667, "formation_energy_eV_per_atom": -2.47, "structure_is_from": "Alexandria"}, {"formula": "Na3NpO4", "space_group": "Fmmm", "share_of_atoms": 0.333, "formation_energy_eV_per_atom": -2.541}], "energy_above_that_mixture_meV_per_atom": -6}, "notes_on_the_results": {"notes": ["Through its 6 O, Na shares edges with 2 Na and 4 Np. Through its 6 O, Np shares edges with 4 Na and 2 Np. That count leaves out K.", "The magnetic order is undecided, since the lowest states are too close to rank with confidence.", "The band gap is indirect, from the zone-boundary point k = (0.5, 0, −0.5) to a point near k = (0, 0.28, 0.06). Both edges of the gap belong to the majority spin. The least direct gap within one spin lies at the zone-boundary point k = (0.5, 0, −0.5). r²SCAN puts the filled 5f levels of neptunium too high and the empty ones too low, so the real gap may be much wider than r²SCAN's, as it was by 1.5 to 2 eV in our tests of three dioxides. Here k is in the reciprocal axes of the conventional cell."]}, "run_times": {"relaxation_and_ground_state": ["The learned potential PET-OMat, first guess at the structure, which DFT may not use (8 atoms): 8 s on 4 vCPUs (Intel Xeon).", "r²SCAN single point, 17 runs: from 4 s (8 atoms, 50 k-points, light settings) to 70 s (32 atoms, 12 k-points, spin-polarised, light settings) on 4 vCPUs, summing to 5.1 min.", "r²SCAN single point, 20 runs (spin-polarised): from 6 s (16 atoms, 24 k-points, light settings) to 43 s (16 atoms, 160 k-points) on 16 vCPUs, summing to 7.5 min.", "r²SCAN relaxation (8 atoms, 80 k-points, spin-polarised, 6 steps): 17 s on 16 vCPUs (AMD EPYC).", "r²SCAN single point with band energies, 3 runs (8 atoms, 320 k-points, spin-polarised): from 18 s (bands at 161 k-points) to 59 s (bands at 10 k-points) on 16 vCPUs, summing to 97 s.", "r²SCAN single point with band energies (8 atoms, 50 k-points, bands at 19 k-points, spin-polarised): 20 s on 4 vCPUs (Intel Xeon).", "r²SCAN+SOC single point with band energies (8 atoms, 50 k-points, bands at 19 k-points): 37 s on 16 vCPUs (Intel Xeon).", "Together these used 3.0 vCPU-hours."]}}